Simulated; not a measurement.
{"guest": "B", "face": "Cu(110)", "about": "B on the face and between the atoms under it. That bears on whether it gathers at the face of a growing film of Cu, or is buried in it.", "coverage": "1 B atom in the cell, or 1.8 on each nm²", "method": "Plane-wave PAW DFT in VASP 6.6.1, with its usual datasets at 450 eV. rev-vdW-DF2 made the structures, from the proposals of the learned potential PET-MAD. RPBE, BEEF-vdW and r²SCAN+rVV10 are single points on those, with all lengths scaled to each one's own lattice. The face is an ideal one, in a small cell with no other defect, and energies are electronic unless they say otherwise. The slab is Cu54, 10.1 Å thick with its lowest 18 atoms held, in a cell of 0.55 nm² by 23.7 Å. Its k-mesh is 3×3 for structures and 7×7 for energies, which are extrapolated from a Gaussian smearing of 0.2 eV, and have a dipole correction. The slab's runs have no spin, and each state was tested for a magnet from one start in rev-vdW-DF2. Against rev-vdW-DF2's, lengths are +2.0% in RPBE, +1.6% in BEEF-vdW, -1.0% in r²SCAN+rVV10. A depth is measured from the surface that a ball of radius 4 Å traces as it rolls over the film's nuclei. An atom is on the face where that is negative, shallow down to 2.15 Å, and deep from there to 4.3 Å.", "search": "PET-MAD relaxed 120 starts of the atom, on the face and under it, and found 11 minima that leave the other atoms on their sites. DFT relaxed the lowest few of each zone. A zone's state is the lowest that ended there. Any structure in which whole planes of the film had slid was set aside, even if lower, since these values are for the unfaulted film. PET-MAD then tried 96 bands between near minima, and 48 pushes of the atom. A top is the highest saddle that DFT converged on the lowest route that was found between two states, and was followed down on both sides. A route may begin at any site on the face whose depth is less than −0.8 Å, since moves along the face are taken to be easier. A lower state or route may exist, and a hop this near the face needn't have the bulk's barrier. Last, as a test, each buried state with a film atom over 0.6 Å off its clean site was shaken at random, by about 0.08 Å an atom, and relaxed again. One such shake can miss an unstable state.", "known_errors": ["Our check against measurements, mostly quoted ones, had only lone atoms in pure metals, with no halogen and only two on a lattice site. It added the interstitials' zero-point energies. For the deepest H's energy against the enthalpy of solution in the bulk, in 14 cases (H), rev-vdW-DF2 was off by a mean 0.11 eV (24% of their mean size), and by 21% in the changes between them, which met our mark. The first figure is 42% in RPBE, 52% in BEEF-vdW and 23% in r²SCAN+rVV10. For the face's state against the deepest, beside the enthalpy of segregation, in 15 cases (C, S, Si and H), rev-vdW-DF2 was off by a mean 0.29 eV (23% of their mean size), and by 56% in the changes between them, which missed our mark. The first figure is 25% in RPBE, 25% in BEEF-vdW and 30% in r²SCAN+rVV10. Those on a lattice site were off by 0.70 eV (50%) and 0.75 eV (79%), against measurements that we had marked beforehand as weak.", "For the barriers against measured ones, most of which are of diffusion in the bulk and were set beside the inner hop's, in 15 cases (C, H, N and O), rev-vdW-DF2 was off by a mean 0.24 eV (18% of their mean size), and by 34% in the changes between them, which missed our mark. The first figure is 17% in RPBE, 19% in BEEF-vdW and 19% in r²SCAN+rVV10.", "In random samples, the differences between a case's states and tops moved by a mean 0.01 eV (1% of their mean size) and at most 0.10 eV, in 174 cases, with two more k-points each way in rev-vdW-DF2. Lone atoms' formation energies then moved by a mean 0.01 eV (1% of their mean size) and at most 0.14 eV, in 171 cases. The Bader charges' grid wasn't tested.", "Our DFT code, a second code with its own datasets, differed on the energies between states and tops by a mean 0.02 eV (1% of their mean size) and at most 0.14 eV, in 122 cases, and in r²SCAN+rVV10 by a mean 0.02 eV (1% of their mean size) and at most 0.15 eV, in 122 cases. It didn't repeat the formation energies.", "On lattice sites, a larger slab moved those differences in rev-vdW-DF2 by a mean 0.11 eV (13% of their mean size) and at most 0.53 eV, in 18 cases, and the formation energies by a mean 0.09 eV (5% of their mean size) and at most 0.59 eV, in 20 cases.", "Between the atoms, a larger slab moved those differences in rev-vdW-DF2 by a mean 0.08 eV (4% of their mean size) and at most 0.37 eV, in 9 cases, and the formation energies by a mean 0.05 eV (4% of their mean size) and at most 0.20 eV, in 9 cases.", "With three times the starts, on the same potential, 1 of 119 states and 1 of 15 tops were new or over 0.05 eV lower."], "states": {"on the face": {"formation_energy_eV": {"from": "BH3 less 3/2 H2, in the gas", "rev-vdW-DF2": 0.1, "RPBE": 0.37, "BEEF-vdW": 0.43, "r²SCAN+rVV10": 0.03, "range": "0.40 eV, 172% of their mean size", "signs": "too near zero to tell"}, "in_rev-vdW-DF2": {"depth_Å": -1.0, "height_over_the_clean_face's_outermost_atoms_Å": 0.6, "nearest_neighbours_Å": {"Cu": [2.01, 2.09, 2.09, 2.09, 2.09]}, "bader_charge_e": -0.2, "largest_move_of_a_film_atom_Å": 0.26, "strain_energy_of_the_film_without_its_guests_on_the_structures_mesh_eV": 0.32, "wavenumbers_cm-1": "340 452 457", "it_and_its_neighbours_Å": "B 0.00 0.00 0.60; Cu 0.00 0.00 -1.42; Cu -1.93 0.63 0.12; Cu 1.93 -0.63 0.12; Cu 1.10 1.71 0.12; Cu -1.10 -1.71 0.12"}}, "shallow": {"formation_energy_eV": {"from": "BH3 less 3/2 H2, in the gas", "rev-vdW-DF2": 0.11, "RPBE": 0.36, "BEEF-vdW": 0.4, "r²SCAN+rVV10": 0.12, "range": "0.29 eV, 117% of their mean size", "signs": "agree"}, "energy_over_that_on_the_face_eV": {"rev-vdW-DF2": 0.02, "RPBE": -0.01, "BEEF-vdW": -0.03, "r²SCAN+rVV10": 0.09, "range": "0.12 eV, of values near zero", "signs": "too near zero to tell"}, "in_rev-vdW-DF2": {"depth_Å": 0.18, "height_over_the_clean_face's_outermost_atoms_Å": -0.48, "nearest_neighbours_Å": {"Cu": [1.97, 2.05, 2.07, 2.14, 2.21, 2.23]}, "bader_charge_e": -0.16, "largest_move_of_a_film_atom_Å": 1.45, "strain_energy_of_the_film_without_its_guests_on_the_structures_mesh_eV": 0.83, "wavenumbers_cm-1": "280 347 572", "it_and_its_neighbours_Å": "B 0.00 0.00 -0.48; Cu -1.47 0.19 0.82; Cu 1.91 -0.31 -1.15; Cu -0.27 0.30 -2.52; Cu 0.55 -2.00 0.06; Cu 0.91 1.95 -0.98; Cu -1.53 -1.48 -1.14"}}, "deep": {"formation_energy_eV": {"from": "BH3 less 3/2 H2, in the gas", "rev-vdW-DF2": 0.61, "RPBE": 0.74, "BEEF-vdW": 0.79, "r²SCAN+rVV10": 0.75, "range": "0.18 eV, 25% of their mean size", "signs": "agree"}, "energy_over_that_on_the_face_eV": {"rev-vdW-DF2": 0.52, "RPBE": 0.37, "BEEF-vdW": 0.36, "r²SCAN+rVV10": 0.72, "range": "0.36 eV, 73% of their mean size", "signs": "agree"}, "in_rev-vdW-DF2": {"depth_Å": 3.4, "height_over_the_clean_face's_outermost_atoms_Å": -3.67, "nearest_neighbours_Å": {"Cu": [1.95, 1.95, 1.96, 1.96, 1.96, 1.96]}, "bader_charge_e": -0.13, "largest_move_of_a_film_atom_Å": 0.23, "strain_energy_of_the_film_without_its_guests_on_the_structures_mesh_eV": 0.59, "wavenumbers_cm-1": "575 605 619", "it_and_its_neighbours_Å": "B 0.00 0.00 -3.67; Cu 1.84 0.65 -3.67; Cu -1.84 -0.65 -3.67; Cu -0.46 1.28 -2.26; Cu 0.46 -1.28 -2.26; Cu -0.46 1.28 -5.09; Cu 0.46 -1.28 -5.09"}}}, "barriers": {"rates": "By transition-state theory for one atom, at kT/h over the highest in free energy of the top and the two states, with no tunnelling or count of equivalent paths. Only that atom vibrates, harmonically and as in rev-vdW-DF2, with modes under 50 cm⁻¹ raised to that. At a top it has the two modes across its own motion.", "°C": [200, 300, 400], "from the face to the shallow state": {"route": "PET-MAD's route has 2 saddles, of which DFT tried the highest 2.", "inward": {"barrier_eV": {"rev-vdW-DF2": 0.25, "RPBE": 0.24, "BEEF-vdW": 0.24, "r²SCAN+rVV10": 0.3, "range": "0.06 eV, 23% of their mean size"}, "rev-vdW-DF2_zero_point_change_to_the_top_eV": -0.02, "rev-vdW-DF2_prefactor_at_300_°C_per_s": "7.1e+12", "log10_rate_constant_per_s": {"rev-vdW-DF2": [10.4, 10.8, 11.1], "RPBE": [10.5, 10.9, 11.2], "BEEF-vdW": [10.5, 10.9, 11.2], "r²SCAN+rVV10": [9.8, 10.4, 10.8], "range": [0.7, 0.5, 0.4]}}, "outward": {"barrier_eV": {"rev-vdW-DF2": 0.24, "RPBE": 0.25, "BEEF-vdW": 0.27, "r²SCAN+rVV10": 0.22, "range": "0.05 eV, 20% of their mean size"}, "rev-vdW-DF2_zero_point_change_to_the_top_eV": -0.02, "rev-vdW-DF2_prefactor_at_300_°C_per_s": "6.0e+12", "log10_rate_constant_per_s": {"rev-vdW-DF2": [10.4, 10.9, 11.2], "RPBE": [10.3, 10.7, 11.1], "BEEF-vdW": [10.1, 10.6, 10.9], "r²SCAN+rVV10": [10.6, 11.0, 11.3], "range": [0.5, 0.4, 0.4]}}, "top_in_rev-vdW-DF2": {"depth_Å": -0.43, "height_over_the_clean_face's_outermost_atoms_Å": 0.08, "nearest_neighbours_Å": {"Cu": [1.96, 1.98, 2.07, 2.15]}, "bader_charge_e": -0.12, "largest_move_of_a_film_atom_Å": 1.01, "strain_energy_of_the_film_without_its_guests_on_the_structures_mesh_eV": 0.75, "wavenumbers_cm-1": "372 528", "it_and_its_neighbours_Å": "B 0.00 0.00 0.08; Cu 1.89 0.23 0.56; Cu -1.21 0.72 -1.31; Cu -0.15 -1.70 -1.08; Cu 0.24 2.14 0.06"}, "minima_on_its_two_sides_in_rev-vdW-DF2": {"outer": {"is": "on the face", "depth_Å": -1.0, "eV_against_the_top_on_the_structures_mesh": -0.27}, "inner": {"is": "with one of the film's atoms moved by over 1.5 Å", "depth_Å": 0.02, "eV_against_the_top_on_the_structures_mesh": -0.2}}}, "from the shallow state to the deep state": {"route": "PET-MAD's route has 4 saddles, of which DFT tried the highest 4.", "inward": {"barrier_eV": {"rev-vdW-DF2": 0.92, "RPBE": 0.86, "BEEF-vdW": 0.83, "r²SCAN+rVV10": 1.08, "range": "0.25 eV, 27% of their mean size"}, "rev-vdW-DF2_zero_point_change_to_the_top_eV": -0.01, "rev-vdW-DF2_prefactor_at_300_°C_per_s": "5.3e+12", "log10_rate_constant_per_s": {"rev-vdW-DF2": [3.0, 4.7, 5.9], "RPBE": [3.7, 5.3, 6.4], "BEEF-vdW": [4.0, 5.5, 6.6], "r²SCAN+rVV10": [1.3, 3.3, 4.7], "range": [2.7, 2.2, 1.9]}}, "outward": {"barrier_eV": {"rev-vdW-DF2": 0.42, "RPBE": 0.48, "BEEF-vdW": 0.44, "r²SCAN+rVV10": 0.45, "range": "0.06 eV, 13% of their mean size"}, "rev-vdW-DF2_zero_point_change_to_the_top_eV": -0.05, "rev-vdW-DF2_prefactor_at_300_°C_per_s": "1.1e+13", "log10_rate_constant_per_s": {"rev-vdW-DF2": [9.0, 9.8, 10.3], "RPBE": [8.4, 9.3, 9.9], "BEEF-vdW": [8.8, 9.6, 10.2], "r²SCAN+rVV10": [8.7, 9.5, 10.1], "range": [0.6, 0.5, 0.4]}}, "top_in_rev-vdW-DF2": {"depth_Å": 2.86, "height_over_the_clean_face's_outermost_atoms_Å": -2.95, "nearest_neighbours_Å": {"Cu": [1.93, 1.96, 2.11, 2.15, 2.17, 2.28]}, "bader_charge_e": -0.16, "largest_move_of_a_film_atom_Å": 1.12, "strain_energy_of_the_film_without_its_guests_on_the_structures_mesh_eV": 1.51, "wavenumbers_cm-1": "389 669", "it_and_its_neighbours_Å": "B 0.00 0.00 -2.95; Cu -1.60 0.14 -1.87; Cu 1.70 -0.50 -3.78; Cu -0.65 0.14 -4.95; Cu 1.28 -0.51 -1.29; Cu 0.64 1.91 -3.75; Cu -0.05 -2.21 -2.39"}, "minima_on_its_two_sides_in_rev-vdW-DF2": {"outer": {"is": "shallow", "depth_Å": 1.73, "eV_against_the_top_on_the_structures_mesh": -0.48}, "inner": {"is": "deep", "depth_Å": 3.4, "eV_against_the_top_on_the_structures_mesh": -0.37}}}}, "notes_on_the_results": {"doubts": ["The shallow state has one of the film's atoms 1.4 Å off its site, so its energy includes that rearrangement."]}, "run_times": ["rev-vdW-DF2 single points on a crystal at several volumes in VASP (1 atoms): 406 s on 16 vCPUs (AMD EPYC).", "RPBE single points on a crystal at several volumes in VASP (1 atoms): 24 s on 16 vCPUs (AMD EPYC).", "BEEF-vdW single points on a crystal at several volumes in VASP (1 atoms): 333 s on 16 vCPUs (AMD EPYC).", "r²SCAN+rVV10 single points on a crystal at several volumes in VASP (1 atoms): 81 s on 16 vCPUs (AMD EPYC).", "a search with the learned potential PET-MAD, 6 runs (54 to 55 atoms): 2 to 5,207 s each on 16 vCPUs (AMD EPYC, Intel Xeon).", "rev-vdW-DF2 relaxation of a slab in VASP, with the learned potential PET-MAD choosing the steps, 12 runs (54 to 55 atoms): 419 to 1,237 s each on 16 vCPUs (AMD EPYC, Intel Xeon).", "rev-vdW-DF2 single point on a slab in VASP, with Bader's charges by critic2, 7 runs (54 to 55 atoms): 1,074 to 1,864 s each on 16 vCPUs (AMD EPYC, Intel Xeon).", "RPBE, BEEF-vdW and r²SCAN+rVV10 single points on a slab in VASP, 6 runs (54 to 55 atoms): 4,704 to 10,373 s each on 16 vCPUs (AMD EPYC).", "rev-vdW-DF2 test for spin in VASP (54 atoms): 1,312 s on 16 vCPUs (AMD EPYC).", "rev-vdW-DF2 test for spin, force constants of a guest, and single point without it in VASP, 5 runs (55 atoms): 1,515 to 5,018 s each on 16 vCPUs (AMD EPYC, Intel Xeon).", "rev-vdW-DF2 search for a saddle in VASP, with the learned potential PET-MAD choosing the steps, 6 runs (55 atoms): 843 to 2,442 s each on 16 vCPUs (AMD EPYC).", "rev-vdW-DF2 relaxations from a saddle's two sides in VASP, with the learned potential PET-MAD choosing the steps, 2 runs (55 atoms): 2,513 to 3,526 s each on 16 vCPUs (AMD EPYC).", "rev-vdW-DF2 relaxation of a molecule, and its single points in four functionals, in VASP, 2 runs (2 to 4 atoms): 132 to 462 s each on 16 vCPUs (AMD EPYC)."]}